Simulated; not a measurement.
{"formula": "MoF5", "space_group": "C2/c", "property": "Bader charges", "method": {"name": "r²SCAN+U+rVV10 (U = 2.7 eV on Mo), with Bader's analysis of the density", "program": "our DFT code", "known_error": "In our tests on over 100 crystals, our DFT code's and VASP's mean charges of an element differed by 0.01 e in the median, and by about 0.3 e at most, in perchlorates, where our DFT code's match a calculation with all the electrons."}, "notes": ["Sites are numbered by element in the order of the structure's list, and are given only where an element's atoms differ by 0.05 e or more.", "A Bader charge is not an oxidation state: in a salt it's usually smaller, and in an alloy it also counts how the atoms share the space.", "Our own script averages the atoms' charges, and gives any maximum of the density on a bond between two like atoms of a non-metal or metalloid to those atoms.", "The remaining notes are on the crystal's structure and ground state.", "r²SCAN+U+rVV10 can choose the wrong magnetic order, or give one to a crystal that really has none.", "A U can give moments to a compound with one d electron that really has none, as it does the metal SrVO₃, and VO₂, whose ions really pair."], "caution": "The crystal's structure or ground state is in some doubt; see the notes after the results.", "values": {"mean_charges_e": {"Mo": 2.99, "F": -0.6}, "charges_of_unlike_sites_e": {"F1": -0.66, "F2": -0.59, "F3": -0.57}, "mean_basin_volumes_Å3": {"Mo": 9.0, "F": 13.9}}, "structure": {"cell": {"a": 9.556, "b": 4.802, "c": 7.48, "beta": 113.54}, "sites": [["Mo", "4a", 0, 0, 0], ["F", "4e", 0, 0.1569, 0.25], ["F", "8f", 0.0955, 0.3145, 0.9587], ["F", "8f", 0.1918, 0.1419, 0.6371]], "relaxed_in": "r²SCAN+U+rVV10 (U = 2.7 eV on Mo)", "starting_structure": "a calculated one from the Materials Project"}, "ground_state": {"method": "r²SCAN+U+rVV10", "program": "our DFT code", "energy_above_hull_meV_per_atom": 53, "magnetic_order": "ferromagnetic", "kind_of_order_is_decided_in_this_method": false}, "notes_on_the_results": {"notes": ["The remaining notes are on the crystal's structure and ground state.", "The crystal's relaxation moved far from the starting structure.", "The crystal lies 53 meV per atom above another structure of this formula, one from the Materials Project in space group C2/m.", "The magnetic order is undecided, since the lowest states are too close to rank with confidence.", "The gap in r²SCAN+U+rVV10 may be too narrow, but a U on Mo or W can also open a gap in a crystal that is really a metal."]}, "run_times": {"this_property": ["Our DFT code, r²SCAN+U+rVV10 single point with Bader charges (12 atoms, 240 k-points, spin-polarised): 20 s on 16 vCPUs (AMD EPYC)."]}}